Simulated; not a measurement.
{"formula": "CsKIn2I8", "space_group": "R-3", "property": "relaxed structure and formation energy", "method": {"name": "r²SCAN+rVV10", "program": "our DFT code"}, "notes": ["A learned potential took the relaxation's first steps, and DFT finished it. No distortion of lower symmetry was looked for, except any that an order of spins or orbitals brings, so the crystal may be unstable against one.", "The values with spin–orbit coupling rest on a further run, with no atom moved. All the others leave it out. In our tests on six compounds, our DFT code and VASP differed by 0.01 eV per atom on average in the coupling's effect on the formation energy.", "The hull is built from a list of measured and predicted phases of these elements, in the same method. Most of those were relaxed by a learned potential and then loosely by DFT, which in a few left the potential's cell as it was.", "A label such as I1 counts that element's sites, in the structure's order.", "The formation energy is relative to bcc Cs, bcc K, fcc In and solid I₂.", "Our list of phases has no other structure of this formula, so none was compared.", "The gap of a halide in r²SCAN+rVV10 is typically 25 to 35% too narrow, by our tests.", "With spin–orbit coupling a gap in r²SCAN+rVV10 is usually too narrow, so it needn't be nearer the real one than the gap without."], "structure": {"cell": {"a": 7.728, "c": 32.198}, "sites": [["Cs", "3a", 0, 0, 0], ["K", "3b", 0, 0, 0.5], ["In", "6c", 0, 0, 0.2554], ["I", "6c", 0, 0, 0.3399], ["I", "18f", 0.0235, 0.3817, 0.5614]], "relaxed_in": "r²SCAN+rVV10", "before_relaxation": {"source": "a calculated one from the Alexandria database", "space_group": "R-3", "cell": {"a": 7.954, "c": 33.94}, "sites": [["Cs", "3a", 0, 0, 0], ["K", "3b", 0, 0, 0.5], ["In", "6c", 0, 0, 0.2551], ["I", "6c", 0, 0, 0.3363], ["I", "18f", 0.0182, 0.3808, 0.5629]]}}, "values": {"formation_energy_eV_per_atom": -1.016, "energy_above_hull_meV_per_atom": 13, "cohesive_energy_eV_per_atom": 2.57, "band_gap_eV": 2.91, "gap_is_direct": true, "least_direct_gap_eV": 2.91, "density_g_per_cm3": 4.24, "volume_Å3_per_atom": 46.26, "magnetic_order": "none", "formation_energy_with_spin_orbit_eV_per_atom": -1.004, "band_gap_with_spin_orbit_eV": 2.62, "least_direct_gap_with_spin_orbit_eV": 2.62, "dimensions_of_bonding": 3, "is_polar": false, "nearest_neighbours_Å": {"In–I": 2.72, "K–I": 3.48, "Cs–I": 4.1}, "neighbours": {"Cs": "12 I (6 at 4.10 and 6 at 4.47 Å) [CsI₁₂ cuboctahedron]", "K": "6 I at 3.48 Å [KI₆ octahedron]", "In": "4 I (1 at 2.72 and 3 at 2.74 Å) [InI₄ tetrahedron]", "I1": "1 In at 2.72 Å and 3 Cs at 4.47 Å", "I2": "1 In at 2.74 Å, 1 K at 3.48 Å and 1 Cs at 4.10 Å"}, "lowest_mixture_of_other_formulas": [{"formula": "CsInI4", "space_group": "P2_1/c", "share_of_atoms": 0.5, "formation_energy_eV_per_atom": -1.058, "structure_is_from": "the Materials Project"}, {"formula": "KInI4", "space_group": "Pnna", "share_of_atoms": 0.5, "formation_energy_eV_per_atom": -1.0, "structure_is_by_analogy": true}], "energy_above_that_mixture_meV_per_atom": 13}, "notes_on_the_results": {"notes": ["No moments survive from a start with parallel spins.", "The band gap is direct, at Γ."], "on_the_method": {"known_error": "On compounds with a large volume per atom in our tests, it missed measured formation enthalpies by 0.06 eV per atom and volumes by 1.7% on average. Its competing phases and elements may have used any of our builds. Put on one zero, their energies agreed within 0.13 meV per atom in nine of ten, but about one magnetic run in fifty ended in another state."}}, "run_times": {"relaxation_and_ground_state": ["The learned potential PET-MAD, first guess at the structure, which DFT may not use (12 atoms): 13 s on 4 vCPUs (AMD EPYC).", "Our DFT code, r²SCAN+rVV10 single point, 2 runs (12 atoms): 17 s (16 k-points) and 25 s (25 k-points, spin-polarised) on 4 vCPUs (Intel Xeon).", "Our DFT code, r²SCAN+rVV10 relaxation, 2 runs (12 atoms): 6 s (81 k-points, 2 steps) and 10 s (25 k-points, 8 steps) on 16 vCPUs (AMD EPYC).", "Our DFT code, r²SCAN+rVV10 single point with band energies (12 atoms, 25 k-points, bands at 32 k-points): 7 s on 16 vCPUs (AMD EPYC).", "Our DFT code, r²SCAN+rVV10 single point with band energies (12 atoms, 25 k-points, bands at 3 k-points): 12 s on 4 vCPUs (Intel Xeon).", "Our DFT code, r²SCAN+rVV10+SOC single point with band energies, 2 runs (12 atoms, 16 k-points): 7 s (bands at 8 k-points) and 9 s (with a search for the band edges over many further k-points) on 16 vCPUs (AMD EPYC).", "Together these used 15 vCPU-minutes."]}}